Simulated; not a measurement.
{"formula": "C10H10N4O2", "space_group": "C2/c", "property": "orbital make-up of the electronic states", "method": {"name": "r²SCAN+rVV10, with Löwdin's projections of the states", "program": "our DFT code", "known_error": "In our tests on 61 crystals, our DFT code and VASP agreed within 0.05 eV on a centre and 1 point on a share nine times in ten, but another choice of orbitals often changes a share by 10 to 60% of itself, and typically moves a centre by 0.1 eV, or by 0.3 for an early metal's d and 0.7 for a metal's p."}, "notes": ["Our DFT code projects the states on free atoms' orbitals, made orthogonal by Löwdin's method, and our own script averages over energy, so counts and shares are approximate.", "A shell's centre is the mean energy of the middle 80% of its filled states, over all its element's atoms, and its marks are the means around their 10% and 90% points. Its count includes its share of the bonds, so a formally empty shell has one too.", "Energies are from the valence-band top, and states are counted down to −12 eV. A shell may have gaps between its marks, so its centre is a mean and needn't be a level. Weight in a distant band can pull a mark far out, and the centre too.", "The shares of the highest filled and the lowest empty state are means over any states that are degenerate with them. Those within 0.3 eV can differ, since a flatter band nearby can outweigh that state.", "The rest of the states lies in shells that aren't named, such as most elements' outer s, or in no orbital, as between the atoms.", "The remaining notes are on the crystal's structure and ground state.", "In a crystal of molecules, the gap in r²SCAN+rVV10 was typically 35 to 45% narrower than by G₀W₀ in our tests."], "caution": "Some of these results are doubtful; see the notes after them.", "values": {"filled_shells": {"C 2p": {"electrons_per_atom": 2.6, "centre_eV": -5.22, "lower_mark_eV": -9.4, "upper_mark_eV": -0.9}, "H 1s": {"electrons_per_atom": 0.7, "centre_eV": -5.73, "lower_mark_eV": -10.0, "upper_mark_eV": -3.7}, "O 2p": {"electrons_per_atom": 4.6, "centre_eV": -3.71, "lower_mark_eV": -7.2, "upper_mark_eV": -1.1}, "N 2p": {"electrons_per_atom": 3.5, "centre_eV": -4.8, "lower_mark_eV": -10.6, "upper_mark_eV": -1.3}}, "shares_within_0.3_eV_of_the_valence_band_top_percent": {"C 2p": 83, "N 2p": 13, "O 2p": 3, "the rest": 1}, "shares_within_0.3_eV_of_the_conduction_band_bottom_percent": {"C 2p": 58, "N 2p": 20, "O 2p": 16, "H 1s": 3, "the rest": 3}, "shares_of_the_highest_filled_state_percent": {"C 2p": 82, "N 2p": 13, "O 2p": 3, "the rest": 1}, "shares_of_the_lowest_empty_state_percent": {"C 2p": 58, "N 2p": 20, "O 2p": 16, "H 1s": 3, "the rest": 4}}, "structure": {"cell": {"a": 11.029, "b": 9.47, "c": 9.722, "beta": 115.36}, "sites": [["C", "8f", 0.0245, 0.2466, 0.4482], ["C", "8f", 0.0568, 0.0237, 0.3249], ["C", "8f", 0.0849, 0.3242, 0.5958], ["C", "8f", 0.2004, 0.0625, 0.5661], ["C", "8f", 0.2239, 0.065, 0.0182], ["H", "8f", 0.0286, 0.4207, 0.5865], ["H", "8f", 0.0819, 0.2565, 0.6857], ["H", "8f", 0.1903, 0.3492, 0.6285], ["H", "8f", 0.2014, 0.3572, 0.919], ["H", "8f", 0.2478, 0.1157, 0.674], ["O", "8f", 0.0767, 0.2802, 0.161], ["N", "8f", 0.0928, 0.1209, 0.443], ["N", "8f", 0.1344, 0.0885, 0.8697]], "relaxed_in": "r²SCAN+rVV10", "starting_structure": "a measured one from the Crystallography Open Database"}, "ground_state": {"method": "r²SCAN+rVV10", "program": "our DFT code", "energy_above_hull_meV_per_atom": 230, "magnetic_order": "none"}, "notes_on_the_results": {"notes": ["What a shell has below the lowest energy that is counted, as in the 2s bands of N, O and F, is left out, so its count can be short. That limit may run through a band here, so the marks and centres of N 2p may depend on it.", "The remaining notes are on the crystal's structure and ground state.", "Its volume ends 11% smaller and its cell's a ends 8% shorter than in the measured structure from which it began. The calculation leaves out thermal and zero-point expansion."]}, "run_times": {"this_property": ["Our DFT code, r²SCAN+rVV10 single point with density of states (52 atoms, 48 k-points, 448-point k-mesh for the density of states): 85 s on 16 vCPUs (AMD EPYC)."]}}